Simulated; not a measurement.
{"formula": "ZnPt(CN)6", "space_group": "Fm-3m", "property": "elastic stiffness", "method": {"name": "r²SCAN, from the stresses under strains of about 1% with the atoms relaxed, at 0 K", "program": "dft", "known_error": "In our tests of r²SCAN on semiconductors and insulators without moments, the bulk modulus was typically 6% from the measured one (167 crystals), and the shear modulus 4%, mostly too high (57)."}, "notes": ["The constants are the independent ones, in Voigt's notation.", "The first three moduli are a polycrystal's, as Hill's means of Reuss's and Voigt's bounds, and they give the sound speeds and the Debye temperature. The hydrostatic bulk modulus is a single crystal's, in the limit of zero pressure. The minimum conductivity is Cahill's estimate of what vibrations alone would carry in the same solid fully disordered, at high temperature, and isn't the crystal's.", "An elastically stable crystal can still have unstable vibrations.", "The values leave out spin–orbit coupling.", "The remaining notes are on the crystal's structure and ground state.", "The gap in r²SCAN is typically 20 to 30% too narrow, by our tests."], "caution": "Some of these results are doubtful; see the notes after them.", "values": {"bulk_modulus_GPa": 58.1, "shear_modulus_GPa": 12.7, "young_modulus_GPa": 35.6, "poisson_ratio": 0.4, "elastically_stable": true, "elastic_constants_GPa": {"C11": 103, "C12": 35.8, "C44": 5.8}, "density_g_per_cm3": 2.34, "hydrostatic_bulk_modulus_GPa": 58.1, "bulk_modulus_bounds_GPa": [58.1, 58.1], "shear_modulus_bounds_GPa": [8.6, 16.9], "universal_anisotropy_index": 4.8, "bulk_over_shear_modulus": 4.56, "young_moduli_along_x_y_z_GPa": [84.2, 84.2, 84.2], "linear_compressibilities_along_x_y_z_per_TPa": [5.74, 5.74, 5.74], "longitudinal_sound_speed_km_per_s": 5.66, "transverse_sound_speed_km_per_s": 2.33, "mean_sound_speed_km_per_s": 2.64, "debye_temperature_K": 284, "minimum_lattice_thermal_conductivity_W_per_m_K": 0.75}, "structure": {"cell": {"a": 10.569}, "sites": [["Zn", "4a", 0, 0, 0], ["Pt", "4b", 0.5, 0.5, 0.5], ["C", "24e", 0.3099, 0, 0], ["N", "24e", 0.201, 0, 0]], "relaxed_in": "r²SCAN", "starting_structure": "a calculated one from the Materials Cloud three-dimensional crystals database, as copied in the data set Massive Atomic Diversity"}, "ground_state": {"method": "r²SCAN", "program": "dft", "energy_above_hull_meV_per_atom": 391, "magnetic_order": "none"}, "notes_on_the_results": {"notes": ["The crystal is so anisotropic that its polycrystal's shear modulus, and what follows from that, is only a rough guide."]}, "run_times": {"this_property": ["r²SCAN relaxation in a fixed cell for the elastic constants, 2 runs (14 atoms, 4×4×4 k-mesh, 4 steps): 8 to 9 s each on 16 vCPUs (AMD EPYC).", "r²SCAN relaxation in a fixed cell for the elastic constants (14 atoms, 4×4×4 k-mesh, 2 steps): 11 s on 4 vCPUs (AMD EPYC).", "Together these used 5.3 vCPU-minutes."]}}